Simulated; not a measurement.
{"property": "XPS core-level shifts at a defect", "host": "In₀.₅Ga₀.₅As, with In and Ga in alternate (001) planes (the real alloy is mostly random)", "formula": "InGaAs2", "space_group": "P-4m2", "defect": "Zn on a site of Ga next to a vacancy of As", "symbol": "Zn_Ga–v_As(0)", "charge": 0, "series": ["Core-level shifts of Zn in In₀.₅Ga₀.₅As, with In and Ga in alternate (001) planes (the real alloy is mostly random)", "Core-level shifts of the host's atoms around a guest on a site of Ga next to a vacancy of As in In₀.₅Ga₀.₅As, with In and Ga in alternate (001) planes (the real alloy is mostly random)"], "method": "Every value is calculated by DFT, and not measured, in the plane-wave PAW program VASP 6.6.1. The cell has 216 sites, on a lattice from r²SCAN in our DFT code, with one mean-value k-point, a cutoff of 410 eV, a finer grid for the density than usual and the PAW files As_GW, Ga_GW, In and Zn. The In that gets a hole has In_d instead, whose d shell is in the valence, both with the hole and without, but not in the relaxation or the table of atoms. The start is the lowest state of this charge in an earlier search of many sites, shapes and spins, in r²SCAN and HSE06. Its relaxation is in the meta-GGA r²SCAN, as a closed shell. That state's bonds, charges and core levels are used to choose at most three atoms, within 5.5 Å of the defect. On that structure, r²SCAN, the screened hybrid HSE06 and the GGA PBEsol give each one's binding energy as the difference of two total energies (ΔSCF), without and with a whole core hole. Its electron leaves the cell, the valence electrons relax, and the atoms and the other core electrons are held. The hole has no spin, and there is no spin–orbit coupling. Such an energy holds a constant of the PAW file, so only its shift is given, from a reference in the same supercell. Our own code aligns each cell with the perfect one by its far atoms' core levels, and takes out the potential of a charged defect's images, as Kumagai and Oba's point charges (Phys. Rev. B 89, 195205) in the crystal's calculated static permittivity. Bader charges are from critic2, with the smooth valence density summed in the whole density's basins, so they can differ from all-electron ones. The warm-ups start from neutral atoms' density, which in a charged cell draws a harmless warning from VASP's mixer (BRMIX).", "definitions": "A positive shift is to a higher binding energy. It's that between two peaks of one sample, with one Fermi level, in the limit of few defects. A defect that moves the Fermi level also moves all the peaks together, which isn't counted. A charged defect's own potential is counted, with no screening by free carriers or by a nearby defect of the other sign. The initial-state part is from the Kohn–Sham core level in the ground state, and the screening part is the rest, which is negative where the electrons screen the hole better than at the reference. The final state is the one that an SCF with a closed shell reached, and there are no satellites, widths or intensities. Few atoms lie beside a dilute defect, so a shift doesn't show that its peak could be seen. A small v is a vacancy.", "lab_check": "This method missed its lab check, whose mark was a mean miss of 25%. On 36 shifts of a host's atom with one or two known bonds changed, r²SCAN's mean miss was 0.63 eV, or 56% of the measured shifts' mean size (59% in HSE06 and 52% in PBEsol). Of the 34 that were measured at 0.3 eV or more, it gave 33 the right sign and 1 almost no shift, but it gave the smaller shift of Si–H in silicon the wrong sign. All are lines of O, C, Si, Ge or As, so no metal's line was checked, and none was measured at a lone defect in a bulk crystal. They are of the same bond at a surface, at an interface or in a film, where its strain, screening and charge differ. Our shift was too large in 13 of the 14 where our defect was charged (mostly O–H), and too small in 15 of the 22 where it was neutral. On 6 shifts between two forms of a guest, mostly in heavily doped or implanted samples, r²SCAN's mean miss was 2.55 eV (89%), with every sign right. Most of that miss is from two shifts in SiO₂ between forms of opposite charge, which it made about 2.5 times too large.", "known_error": "In our tests in r²SCAN, a cell about twice as large moved 35 shifts at 16 charged defects by a mean 0.02 eV (1.5% of their mean size) and at most 0.08, and 12 shifts at 6 neutral ones by a mean 0.04 eV (6%) and at most 0.15, at a deep defect in silicon. A cutoff of 600 eV with harder PAW files for the light elements moved 20 shifts by a mean 0.01 eV (0.7%). Like atoms' core levels in the perfect cells differ by up to 0.04 eV, and mostly by under 0.01, so a shift of under 0.1 eV means little. Searching 61 defects again, with three times the random moves, found a lower state at 7 of their 183 stable charges (4%).", "notes": ["Any electrons in the empty site are counted in its neighbours' Bader charges, and can be shared out unevenly among like atoms, so only their sum is reliable.", "With one k-point, atoms that should be alike beside a deep defect in silicon can differ in their places and shifts, and the most shifted of them is the one given. This host's narrow gap probably gives it the same error.", "This PAW file for As freezes the shallow 3d shell that holds the hole, which can put its shifts off, above all beside O or F. "], "lines": [{"line": "Zn 2p", "atom": "Zn1", "which": "the defect's own Zn", "neighbours_in_r²SCAN": "3 As at 2.39 to 2.40 Å", "Bader_charge_in_r²SCAN_e": 0.54, "against": "the line of Zn_Ga(-1) in the same crystal", "shift_eV": {"r²SCAN": 0.7, "HSE06": 0.73, "PBEsol": 0.62}, "agreement_between_methods": "The three methods agree on the sign. They span 0.11 eV, or 16% of their mean size.", "parts_in_r²SCAN_eV": {"initial_state": 0.61, "screening": 0.09}, "alignment_and_images_included_in_r²SCAN_eV": 0.12, "reference_sites_in_r²SCAN": [{"neighbours": "4 As at 2.47 Å", "Bader_charge_e": 0.58}]}, {"line": "As 3d", "atom": "As4", "which": "the As whose bonds the defect changes most, or one of several such, which is on or near a site of its own, 2.4 Å from the nearest part of the defect", "neighbours_in_r²SCAN": "1 Zn at 2.39 Å, 1 Ga at 2.45 Å and 2 In at 2.61 Å", "Bader_charge_in_r²SCAN_e": -0.72, "against": "the line of As in the perfect crystal", "shift_eV": {"r²SCAN": -0.24, "HSE06": -0.26, "PBEsol": -0.22}, "agreement_between_methods": "The three methods agree on the sign. They span 0.04 eV, or 17% of their mean size.", "parts_in_r²SCAN_eV": {"initial_state": -0.28, "screening": 0.04}, "alignment_and_images_included_in_r²SCAN_eV": -0.06, "reference_sites_in_r²SCAN": [{"neighbours": "2 Ga at 2.48 Å and 2 In at 2.63 Å", "Bader_charge_e": -0.69}]}, {"line": "In 3d", "atom": "In3", "which": "the In whose bonds the defect changes most, or one of several such, which is on or near a site of its own, 2.1 Å from the nearest part of the defect", "neighbours_in_r²SCAN": "3 As at 2.69 to 2.75 Å and 1 In at 3.03 Å", "Bader_charge_in_r²SCAN_e": 0.5, "against": "the line of In in the perfect crystal", "shift_eV": {"r²SCAN": -0.04, "HSE06": 0.0, "PBEsol": -0.05}, "agreement_between_methods": "The three methods agree that it's within 0.1 eV of zero. They span 0.05 eV.", "parts_in_r²SCAN_eV": {"initial_state": 0.07, "screening": -0.11}, "alignment_and_images_included_in_r²SCAN_eV": -0.06, "reference_sites_in_r²SCAN": [{"neighbours": "4 As at 2.63 Å", "Bader_charge_e": 0.71}]}], "structure_in_r²SCAN": {"shape": "One Zn lies 0.53 Å from a 4-fold site of Ga, with 3 As at 2.39 to 2.40 Å. A 4-fold site of As is empty, 3.02 Å from the Zn. Of the host's other atoms, these have drawn together: In–In from 4.15 to 3.03 Å.", "largest_force_eV_per_Å": 0.01, "triplet_above_the_closed_shell_at_this_structure_and_k_point_eV": 1.21, "references": {"Zn_Ga(-1)": "One Zn lies on a 4-fold site of Ga, with 4 As at 2.47 Å."}, "primitive_cell_Å": ["4.1530 0.0000 0.0000", "0.0000 4.1530 0.0000", "0.0000 0.0000 5.9224"], "supercell_matrix": [[3, -3, 0], [3, 3, 0], [0, 0, 3]], "nearest_image_Å": 17.6}, "run_times": ["r²SCAN relaxation in VASP, with core levels and a triplet's single point, 2 runs (215 to 216 atoms): 1,536 to 2,985 s each on 16 vCPUs (AMD EPYC).", "r²SCAN relaxation of the perfect cell in VASP, with core levels (216 atoms): 1,506 s on 16 vCPUs (AMD EPYC).", "r²SCAN single point in VASP, and its Bader charges in critic2, 3 runs (215 to 216 atoms): 931 to 1,458 s each on 16 vCPUs (AMD EPYC, Intel Xeon).", "r²SCAN single points without a core hole and with each, in VASP, from a semilocal warm-up, 5 runs (215 to 216 atoms): 1,099 to 4,938 s each on 16 vCPUs (AMD EPYC, Intel Xeon).", "HSE06 single point without a core hole, in VASP, from a semilocal warm-up, 5 runs (215 to 216 atoms): 2,165 to 4,129 s each on 16 vCPUs (AMD EPYC, Intel Xeon).", "HSE06 single point with a core hole, in VASP, from a semilocal warm-up, 6 runs (215 to 216 atoms): 2,140 to 3,953 s each on 16 vCPUs (AMD EPYC, Intel Xeon).", "PBEsol single points without a core hole and with each, in VASP, from a semilocal warm-up, 5 runs (215 to 216 atoms): 422 to 1,661 s each on 16 vCPUs (AMD EPYC, Intel Xeon).", "PBEsol single point without a core hole, in VASP, from a semilocal warm-up (216 atoms): 262 s on 16 vCPUs (AMD EPYC)."]}